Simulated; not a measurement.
{"formula": "Ca4HgBr8", "space_group": "C2/m", "property": "band gap", "method": {"name": "HSE06, without phonons or spin–orbit coupling, but for the values that name the coupling", "program": "dft"}, "notes": ["The change that spin–orbit coupling makes to the gap is from HSE06 made self-consistent with it.", "Coordinates of k are in the reciprocal axes of the conventional cell."], "structure": {"cell": {"a": 19.787, "b": 4.234, "c": 13.395, "beta": 129.04}, "sites": [["Ca", "4i", 0.1433, 0, 0.4579], ["Ca", "4i", 0.3379, 0, 0.1724], ["Hg", "2a", 0, 0, 0], ["Br", "4i", 0.0403, 0, 0.755], ["Br", "4i", 0.2881, 0, 0.9175], ["Br", "4i", 0.3303, 0, 0.661], ["Br", "4i", 0.3781, 0, 0.4192]], "relaxed_in": "r²SCAN+rVV10", "starting_structure": "a calculated one from the Alexandria database"}, "values": {"band_gap_eV": 4.29, "gap_type": "indirect", "valence_top_at": "zone-boundary point k = (0.5, 0.5, −0.5)", "conduction_bottom_at": "zone-boundary point k = (1, 0, 0)", "least_direct_gap_eV": 4.45, "least_direct_gap_at": "zone-boundary point k = (0.5, 0.5, 0)", "band_gap_with_spin_orbit_eV": 4.31, "least_direct_gap_with_spin_orbit_eV": 4.43}, "ground_state": {"method": "r²SCAN+rVV10", "program": "dft", "energy_above_hull_meV_per_atom": 37, "band_gap_eV": 3.8, "band_gap_with_spin_orbit_eV": 3.81, "magnetic_order": "none"}, "notes_on_the_results": {"on_the_method": {"known_error": "In our tests on ten ionic halides to which it gave 4 to 6 eV, HSE06 was 1.1 to 2.6 eV narrower than the measured band gap."}}, "run_times": {"this_property": ["HSE06 single point with band energies, 2 runs (13 atoms): 16 s (16 k-points, bands at 1 k-point) and 30 s (24 k-points, bands at 4 k-points) on 16 vCPUs (Intel Xeon).", "HSE06+SOC single point with band energies (13 atoms, 16 k-points, bands at 1 k-point): 1.9 min on 32 vCPUs (Intel Xeon).", "Together these used 71 vCPU-minutes."]}}